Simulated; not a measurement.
{"formula": "TlBe2F5", "space_group": "C2/c", "property": "electric field gradients and quadrupole couplings", "method": {"name": "r²SCAN", "program": "dft", "known_error": "In our tests on 74 crystals, 83 quadrupole couplings of various elements lay typically 10% from the measured ones, and within 25% four times in five, though small ones can be far off."}, "notes": ["The gradients are for atoms at rest. Vzz is the tensor's principal value of largest size. A coupling is the size of eQVzz/h, for the isotope's tabulated quadrupole moment Q (Stone, IAEA, INDC(NDS)-0833, 2021). A site's number counts its element's sites in the structure's order.", "Spin–orbit coupling is left out, which can move the gradients at and beside Tl. In our tests it moved some heavy elements' by next to nothing, and Bi's in Bi₂Se₃ by over half.", "We haven't compared a gradient at Tl with measurement, so the known error doesn't cover it.", "The remaining notes are on the crystal's structure and ground state.", "Without spin–orbit coupling, the gap in r²SCAN of a halide of Tl or Pb is typically about 10% too narrow.", "With spin–orbit coupling a gap in r²SCAN is usually too narrow, so it needn't be nearer the real one than the gap without."], "values": {"sites": {"Tl": {"Vzz_1e21_V_per_m2": 9.35, "asymmetry": 0.15}, "Be": {"Vzz_1e21_V_per_m2": -0.33, "asymmetry": 0.03, "Vzz_axis": "towards a neighbouring F", "isotope": "9Be", "quadrupole_coupling_size_MHz": 0.416, "highest_NQR_line_MHz": 0.208}, "F1": {"Vzz_1e21_V_per_m2": 9.48, "asymmetry": 0.2}, "F2": {"Vzz_1e21_V_per_m2": 4.8, "asymmetry": 0.02}, "F3": {"Vzz_1e21_V_per_m2": 8.92, "asymmetry": 0.31}}}, "structure": {"cell": {"a": 8.053, "b": 4.634, "c": 12.253, "beta": 91.19}, "sites": [["Tl", "4a", 0, 0, 0], ["Be", "8f", 0.1675, 0.4791, 0.2034], ["F", "4e", 0, 0.5907, 0.25], ["F", "8f", 0.1701, 0.4948, 0.5815], ["F", "8f", 0.1892, 0.1564, 0.2398]], "relaxed_in": "r²SCAN", "starting_structure": "a calculated one from the Materials Project"}, "ground_state": {"method": "r²SCAN", "program": "dft", "energy_above_hull_meV_per_atom": 3, "magnetic_order": "none"}, "notes_on_the_results": {"notes": ["Among the atoms of Be, Vzz lies along 2 different directions.", "The remaining notes are on the crystal's structure and ground state.", "The crystal's relaxation began in space group P2/c with 32 atoms in the primitive cell, and ended within 0.03 Å of the higher symmetry of space group C2/c."]}, "run_times": {"this_property": ["r²SCAN single point with electric field gradients (16 atoms, 192 k-points): 6 s on 16 vCPUs (AMD EPYC)."]}}